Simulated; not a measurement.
{"material": "amorphous SiO₂/largely crystalline HfO₂ with an oxide layer of 75% Ta and 25% Ga", "family": "dipole layers between amorphous silica and largely crystalline hafnia", "design": {"dopant": "Ga", "codopant": "Ta", "share": 75}, "added_cations_1e14_per_cm2": {"Ga": 1.81, "Ta": 5.44}, "method": "Learned potentials made this structure. NEP89 quenched the two films, and PET-MAD relaxed them, and then, with every mass set to 25 u, melted the middle of the stack at 5000 K, held it at 3200 K for 4.5 ps, cooled it to 1400 K in 9 ps and then to 100 K, and relaxed it. r²SCAN at 500 eV (PAW, Γ point, dipole correction) then relaxed it for up to 12 steps, towards 0.12 eV/Å. Atoms tagged 0 stayed where the potentials put them, and those tagged 2 moved as one body. The undoped stacks' and crystalline oxides' values were calculated beforehand in the DFT code, with the same PAW files. A threshold shift is the vacuum step of a blank, which is the same stack with a layer of HfO₂, less this stack's.", "check_against_measurements": "This method missed its check: for six elements, differences between mean shifts were 0.32 V off, where 0.25 was allowed and predicting no change gives 0.44. That supports a large change's direction, and not its size. The other quantities are unchecked. No measured shift was compared for Ga.", "limits": "There is no silicon channel, gate metal or fixed charge, and the layer was put at the interface by hand. The potentials have no explicit long-range electrostatics. PET-MAD's energies favour large dipoles more than r²SCAN's do, so it probably exaggerates differences between layers. The slab's free faces can set its gap. The melt's height is fixed by an assumed volume for each oxide, which the added thickness mostly repeats.", "note": "This is one small glass. Its step scatters from glass to glass by 0.6 to 1.2 V, depending on the layer, so only the mean of many is a prediction. A state's shares are as the DFT code divides it among the atoms, and another division would give other shares.", "zero_of_the_shifts": "The blank only adds HfO₂ to HfO₂, which should shift nothing, yet its vacuum step lies 0.26 ± 0.05 V from that of the stack with no layer, for an unknown cause. So the zero of these shifts is unsure by about that much, and those from the blank were mostly more negative than the measured ones. This layer's mean shift is negative from the blank and positive from the stack with no layer, so the calculation doesn't show which way it moves a threshold.", "threshold_shift_of_all_cells_V": {"mean": -0.124, "standard_error": 0.075, "cells": 127, "mean_from_the_stack_with_no_layer": 0.145}, "r2SCAN": {"vacuum_step_hafnia_less_silica_eV": -1.062, "slab_gap_eV": 3.484, "highest_filled_state_shares": {"O": 0.95, "Si": 0.01, "Hf": 0.02, "Ta": 0.02, "Ga": 0.0}, "lowest_empty_state_shares": {"O": 0.35, "Si": 0.01, "Hf": 0.09, "Ta": 0.53, "Ga": 0.02}, "threshold_shift_V": -0.438, "largest_force_left_eV_per_angstrom": 0.072, "dopants": {"Ga": {"effective_coordination_number": 4.04, "oxygen_bond_angstrom": 1.88, "share_of_its_oxygens_on_Si": 0.75, "share_of_its_oxygens_on_Hf": 0.38}, "Ta": {"effective_coordination_number": 5.29, "oxygen_bond_angstrom": 1.957, "share_of_its_oxygens_on_Si": 0.28, "share_of_its_oxygens_on_Hf": 0.59}}, "Si_O_Si_bridges": 40, "oxygens_on_one_Si": 16, "O_O_bonds": 0}, "structure_from_the_learned_potentials": {"cell_angstrom": [10.5, 10.5, 30.0], "elements": "O Si O O O O Si O O O Si O O O Si O O Si O Si O Si O O O Si O Si Si O Si Si O O O O Si O O O O O Si O O O O O Si Si Si Si O O O O O O O O Si O O Si Si Si O O Si O Si O O Hf O Hf Hf Hf Hf O Hf O Hf Hf O O Hf O Hf O Hf O Hf O O Hf O O O Hf O Hf O O O O O O O O O O Hf O O O O O O O O O O O Hf Hf Hf O Hf O O Hf O O O O Hf O Hf O Hf O O O Ta O Ta O O O Ga O Ta O Ta O O O O Ta O O Ga O O O O O Ta O", "tags": "01010000100110100100010101110100001000111101111011010101101111101001001111221122122112121211222211111221222112212122211112221221111212111222212111111111111111111111111111", "positions_angstrom": [[2.121, 7.28, 5.474], [6.916, 8.454, 10.098], [10.264, 1.556, 8.209], [3.688, 2.035, 14.648], [2.691, 8.242, 7.963], [8.355, 8.876, 7.028], [4.831, 10.38, 6.357], [0.05, 10.174, 6.248], [6.514, 8.666, 14.212], [6.27, 8.581, 8.596], [0.687, 0.964, 6.985], [4.339, 9.966, 13.104], [1.617, 2.701, 10.036], [10.127, 7.461, 5.845], [3.007, 9.042, 13.35], [0.096, 8.623, 8.26], [5.405, 4.219, 6.623], [4.59, 5.186, 10.292], [1.073, 3.748, 7.813], [0.381, 2.865, 8.968], [3.674, 9.359, 5.779], [8.993, 3.322, 11.237], [3.021, 3.514, 5.95], [9.588, 10.077, 12.172], [0.8, 4.905, 5.49], [2.766, 3.075, 13.866], [6.202, 6.408, 18.96], [6.713, 3.323, 17.272], [0.868, 6.426, 6.057], [4.273, 3.618, 10.414], [1.425, 3.586, 6.238], [3.498, 0.993, 8.58], [4.831, 1.484, 5.883], [4.603, 10.494, 7.95], [7.819, 9.8, 10.333], [6.742, 6.724, 6.866], [9.913, 8.779, 6.798], [4.023, 2.496, 8.182], [3.491, 1.058, 10.196], [3.175, 5.862, 10.71], [6.949, 0.294, 12.657], [7.755, 4.321, 10.946], [6.857, 8.356, 7.11], [2.999, 7.963, 12.142], [3.126, 8.214, 14.728], [9.788, 3.596, 9.857], [5.744, 5.71, 11.356], [1.055, 6.288, 7.676], [2.084, 6.868, 11.394], [7.372, 5.848, 11.114], [1.317, 7.613, 8.566], [10.471, 9.85, 13.508], [0.813, 2.128, 5.835], [9.92, 8.357, 14.081], [2.126, 0.716, 7.728], [9.472, 9.744, 18.8], [2.927, 2.709, 12.314], [6.137, 9.443, 6.114], [8.527, 1.777, 11.243], [1.303, 7.496, 10.14], [5.879, 10.074, 13.635], [9.678, 3.809, 12.628], [3.026, 4.622, 14.342], [5.452, 5.758, 7.237], [8.204, 0.234, 11.605], [3.242, 7.932, 6.445], [4.287, 6.706, 6.63], [5.992, 8.327, 11.426], [4.372, 2.923, 6.639], [5.309, 5.519, 8.843], [3.071, 2.563, 10.74], [7.743, 6.992, 10.028], [0.594, 3.998, 16.354], [9.2, 1.203, 16.177], [2.548, 3.36, 22.505], [4.298, 4.774, 22.991], [4.264, 5.661, 18.911], [0.506, 0.506, 19.162], [4.298, 10.021, 23.005], [6.053, 5.886, 22.711], [5.96, 8.252, 20.396], [9.547, 3.356, 22.509], [0.798, 4.771, 22.991], [2.65, 8.576, 20.311], [6.265, 1.464, 20.142], [2.548, 0.634, 22.709], [9.499, 8.562, 20.456], [4.297, 8.647, 24.476], [9.548, 8.217, 16.198], [7.794, 3.398, 24.464], [6.227, 9.12, 16.614], [8.29, 7.085, 20.015], [9.549, 2.105, 24.093], [2.547, 8.608, 22.521], [4.295, 3.402, 24.462], [0.799, 10.02, 23.005], [10.04, 0.431, 14.587], [4.382, 5.406, 16.85], [1.01, 2.504, 19.435], [9.669, 3.451, 20.373], [9.765, 5.779, 14.711], [7.8, 4.772, 22.994], [0.798, 6.206, 24.522], [6.611, 9.072, 18.693], [4.299, 0.963, 24.521], [6.045, 3.362, 22.507], [6.046, 8.609, 22.521], [7.799, 4.229, 20.8], [2.103, 6.765, 16.257], [0.799, 0.962, 24.523], [0.801, 3.4, 24.462], [0.798, 9.971, 20.88], [2.549, 7.353, 24.1], [5.742, 0.453, 17.52], [7.804, 6.206, 24.525], [9.548, 0.629, 22.714], [6.05, 0.634, 22.711], [9.906, 7.0, 17.814], [9.205, 1.534, 19.854], [4.397, 9.603, 20.794], [3.304, 10.327, 16.316], [9.55, 5.884, 22.707], [9.546, 8.605, 22.52], [4.298, 6.207, 24.52], [6.035, 3.353, 20.456], [7.797, 10.019, 23.007], [6.049, 2.11, 24.092], [4.433, 4.548, 20.665], [0.769, 5.986, 19.131], [0.35, 1.443, 17.248], [7.741, 9.69, 20.878], [2.549, 2.11, 24.09], [4.241, 7.168, 20.368], [2.547, 5.886, 22.706], [0.757, 7.48, 20.434], [3.186, 2.344, 17.334], [7.474, 0.452, 19.071], [7.799, 0.96, 24.526], [9.55, 7.352, 24.1], [0.799, 8.647, 24.476], [6.05, 7.355, 24.102], [2.567, 7.254, 18.626], [7.794, 8.646, 24.478], [7.812, 2.086, 17.604], [3.679, 6.14, 15.32], [0.759, 9.08, 16.493], [8.018, 6.172, 18.229], [9.531, 4.803, 18.835], [5.131, 6.379, 14.129], [0.632, 4.798, 20.827], [6.133, 7.315, 12.987], [7.554, 4.708, 17.107], [2.586, 8.592, 16.901], [1.57, 9.832, 13.259], [10.187, 3.928, 14.542], [8.816, 2.87, 15.139], [4.554, 8.081, 16.852], [1.187, 2.842, 14.148], [7.952, 6.489, 12.544], [4.494, 1.318, 16.237], [5.821, 0.257, 15.107], [5.721, 3.734, 18.518], [9.791, 6.717, 13.135], [8.32, 9.876, 16.408], [2.164, 9.744, 18.666], [5.767, 2.835, 16.096], [2.268, 4.691, 18.549], [0.885, 6.32, 12.343], [1.576, 3.116, 17.688], [7.646, 7.431, 16.793]]}, "structure_after_r2SCAN": {"cell_angstrom": [10.5, 10.5, 30.0], "elements": "O Si O O O O Si O O O Si O O O Si O O Si O Si O Si O O O Si O Si Si O Si Si O O O O Si O O O O O Si O O O O O Si Si Si Si O O O O O O O O Si O O Si Si Si O O Si O Si O O Hf O Hf Hf Hf Hf O Hf O Hf Hf O O Hf O Hf O Hf O Hf O O Hf O O O Hf O Hf O O O O O O O O O O Hf O O O O O O O O O O O Hf Hf Hf O Hf O O Hf O O O O Hf O Hf O Hf O O O Ta O Ta O O O Ga O Ta O Ta O O O O Ta O O Ga O O O O O Ta O", "tags": "01010000100110100100010101110100001000111101111011010101101111101001001111221122122112121211222211111221222112212122211112221221111212111222212111111111111111111111111111", "positions_angstrom": [[2.121, 7.28, 5.474], [6.872, 8.451, 10.097], [10.264, 1.556, 8.209], [3.282, 1.866, 14.767], [2.691, 8.242, 7.963], [8.355, 8.876, 7.028], [4.831, 10.38, 6.357], [0.05, 10.174, 6.248], [6.39, 8.48, 14.125], [6.27, 8.581, 8.596], [0.687, 0.964, 6.985], [4.214, 9.774, 12.998], [1.646, 2.693, 10.015], [10.127, 7.461, 5.845], [2.892, 8.842, 13.254], [0.096, 8.623, 8.26], [5.405, 4.219, 6.623], [4.547, 5.112, 10.247], [1.073, 3.748, 7.813], [0.381, 2.865, 8.968], [3.674, 9.359, 5.779], [8.854, 3.328, 11.213], [3.021, 3.514, 5.95], [9.488, 10.07, 12.087], [0.8, 4.905, 5.49], [2.588, 2.963, 13.827], [6.038, 6.113, 18.868], [6.61, 3.021, 17.132], [0.868, 6.426, 6.057], [4.311, 3.541, 10.438], [1.425, 3.586, 6.238], [3.498, 0.993, 8.58], [4.831, 1.484, 5.883], [4.603, 10.494, 7.95], [7.705, 9.835, 10.308], [6.742, 6.724, 6.866], [9.913, 8.779, 6.798], [4.023, 2.496, 8.182], [3.496, 1.012, 10.188], [3.077, 5.71, 10.558], [6.85, 0.197, 12.677], [7.655, 4.301, 10.706], [6.857, 8.356, 7.11], [2.998, 7.669, 12.139], [2.896, 8.07, 14.662], [9.807, 3.537, 9.923], [5.673, 5.69, 11.322], [1.055, 6.288, 7.676], [2.018, 6.687, 11.33], [7.305, 5.813, 11.016], [1.317, 7.613, 8.566], [10.4, 9.673, 13.355], [0.813, 2.128, 5.835], [9.834, 8.178, 13.856], [2.126, 0.716, 7.728], [9.28, 9.471, 18.702], [2.974, 2.563, 12.326], [6.137, 9.443, 6.114], [8.362, 1.795, 11.291], [1.283, 7.478, 10.14], [5.748, 9.884, 13.546], [9.385, 3.93, 12.63], [2.921, 4.476, 14.303], [5.452, 5.758, 7.237], [8.087, 0.23, 11.602], [3.242, 7.932, 6.445], [4.287, 6.706, 6.63], [5.943, 8.276, 11.408], [4.372, 2.923, 6.639], [5.309, 5.519, 8.843], [3.08, 2.505, 10.744], [7.711, 7.0, 9.995], [0.481, 3.721, 16.284], [9.113, 0.862, 16.049], [2.364, 3.024, 22.402], [4.115, 4.438, 22.888], [4.082, 5.378, 18.835], [0.306, 0.216, 19.08], [4.114, 9.685, 22.902], [5.869, 5.55, 22.608], [5.778, 7.964, 20.28], [9.363, 3.02, 22.406], [0.614, 4.435, 22.888], [2.466, 8.277, 20.202], [6.083, 1.142, 20.054], [2.364, 0.298, 22.606], [9.312, 8.275, 20.353], [4.113, 8.311, 24.373], [9.392, 7.766, 15.96], [7.61, 3.062, 24.361], [6.078, 8.85, 16.477], [8.171, 6.774, 19.867], [9.365, 1.769, 23.99], [2.364, 8.272, 22.418], [4.111, 3.066, 24.359], [0.616, 9.683, 22.902], [10.1, 0.224, 14.507], [4.262, 5.109, 16.798], [0.843, 2.215, 19.369], [9.462, 3.159, 20.28], [9.633, 5.751, 14.745], [7.616, 4.436, 22.892], [0.614, 5.87, 24.419], [6.426, 8.771, 18.571], [4.115, 0.627, 24.418], [5.862, 3.025, 22.404], [5.862, 8.273, 22.418], [7.604, 3.923, 20.714], [1.97, 6.498, 16.14], [0.615, 0.625, 24.42], [0.617, 3.064, 24.359], [0.6, 9.66, 20.78], [2.365, 7.016, 23.997], [5.592, 0.176, 17.433], [7.62, 5.869, 24.422], [9.364, 0.292, 22.61], [5.867, 0.298, 22.608], [9.728, 6.652, 17.648], [9.019, 1.251, 19.752], [4.21, 9.298, 20.689], [3.13, 10.073, 16.308], [9.366, 5.548, 22.604], [9.363, 8.269, 22.417], [4.114, 5.871, 24.417], [5.849, 3.029, 20.353], [7.613, 9.683, 22.904], [5.865, 1.773, 23.989], [4.252, 4.228, 20.544], [0.56, 5.681, 19.021], [0.235, 1.15, 17.171], [7.544, 9.368, 20.77], [2.365, 1.774, 23.988], [4.055, 6.873, 20.268], [2.363, 5.55, 22.603], [0.57, 7.184, 20.296], [3.11, 2.039, 17.479], [7.282, 0.164, 18.954], [7.615, 0.624, 24.423], [9.366, 7.016, 23.997], [0.615, 8.311, 24.373], [5.866, 7.019, 23.999], [2.401, 6.991, 18.501], [7.61, 8.31, 24.375], [7.688, 1.77, 17.459], [3.617, 5.976, 15.312], [0.542, 8.735, 16.386], [7.838, 5.872, 18.096], [9.326, 4.49, 18.733], [5.017, 6.204, 14.057], [0.436, 4.493, 20.714], [5.988, 7.137, 12.897], [7.434, 4.413, 16.922], [2.364, 8.348, 16.801], [1.478, 9.623, 13.002], [10.018, 3.812, 14.567], [8.752, 2.586, 15.047], [4.405, 7.761, 16.63], [0.962, 2.849, 13.868], [7.868, 6.354, 12.478], [4.304, 1.077, 16.201], [5.582, 0.017, 15.03], [5.676, 3.42, 18.415], [9.708, 6.469, 13.013], [8.202, 9.542, 16.178], [1.958, 9.457, 18.574], [5.609, 2.55, 15.986], [2.085, 4.42, 18.465], [0.809, 6.086, 12.228], [1.46, 2.795, 17.655], [7.473, 7.145, 16.669]]}, "run_times": ["melt and quench of 2 cells with the learned potential PET-MAD, 64 runs (170 atoms): 2,412 to 5,219 s each on 4 vCPUs (AMD EPYC, Intel Xeon).", "r²SCAN relaxation, 128 runs (170 atoms): 120 to 754 s each on 16 vCPUs (AMD EPYC, Intel Xeon).", "HSE06 single point, 4 runs (170 atoms): 473 to 785 s each on 16 vCPUs (AMD EPYC, Intel Xeon)."]}